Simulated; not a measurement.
{"formula": "Zn8O2(BO3)3(OH)3", "space_group": "R32", "property": "refractive index and optical absorption", "method": {"name": "r²SCAN by independent particles, moved to HSE06's gap, without excitons, local fields, phonons or spin–orbit coupling", "program": "dft", "known_error": "In our tests on 54 crystals with direct gaps over 1.2 eV, it missed the refractive index measured below the gap by 3% on average, while Abbe numbers were about a quarter too high, and absorption near the edge was often only half the measured."}, "notes": ["The remaining notes are on the crystal's structure and ground state.", "The gap in r²SCAN is typically 20 to 30% too narrow, by our tests."], "structure": {"cell": {"a": 8.134, "c": 17.562}, "sites": [["Zn", "6c", 0, 0, 0.4075], ["Zn", "18f", 0.0219, 0.7921, 0.7481], ["H", "9d", 0.8596, 0, 0], ["B", "9e", 0.2977, 0, 0.5], ["O", "6c", 0, 0, 0.2958], ["O", "9d", 0.7424, 0, 0], ["O", "9e", 0.4681, 0, 0.5], ["O", "18f", 0.0707, 0.501, 0.111]], "relaxed_in": "r²SCAN", "starting_structure": "a calculated one from the Materials Project"}, "values": {"refractive_index_at_long_wavelengths": 1.64, "electronic_permittivity": 2.69, "refractive_index_at_589_nm": 1.66, "birefringence_at_long_wavelengths": 0.003, "birefringence_at_589_nm": 0.003, "abbe_number": 44, "onset_of_direct_absorption_at_1_per_μm_eV": 4.58, "onset_above_band_gap_eV": 0.16, "onset_of_direct_absorption_at_10_per_μm_eV": 6.41, "direct_absorption_at_589_nm_per_μm": 0, "efficiency_of_an_ideal_solar_cell_0.5_μm_thick_by_direct_absorption_percent": 0.0}, "ground_state": {"method": "r²SCAN", "program": "dft", "energy_above_hull_meV_per_atom": 30, "magnetic_order": "none"}, "notes_on_the_results": {"notes": ["Every transition is moved up by 1.41 eV, which makes the least direct gap 4.56 eV, as in HSE06. The band gap in HSE06 is 4.42 eV, and without phonons nothing is absorbed between the two.", "The transition across r²SCAN's least direct gap, at Γ, is allowed: its Kane energy 2|p|²/m is 1.94 eV, as a mean over polarisations (2.9 across c and 0.00 along c). That is summed over the 2 transitions within about 0.03 eV of the lowest. Another strong transition lies only 0.05 eV higher, and isn't counted.", "The polarisations' onsets lie close together: their spread, from where one reaches 1 per μm to where all do, is 0.05 eV.", "Up to 12 eV, the mean ε₂, smoothed by 0.1 eV, has peaks of 1.1 at 7.1 eV and 2.3 at 11.0 eV.", "The onsets share the error of HSE06's gap. In our tests on crystals other than halides to which it gave 4 to 6 eV, HSE06 missed 14 measured band gaps by 0.4 eV on average, nearly always too narrow, and 28 edges of absorption by as much, either way."]}, "run_times": {"this_property": ["HSE06 single point with band energies (28 atoms, 3×3×3 k-mesh, bands at 3 k-points): 34 s on 16 vCPUs (AMD EPYC).", "r²SCAN single point with independent-particle optics (28 atoms, 4×4×4 k-mesh, 172 bands, k·p interpolation between the k-points): 48 s on 4 vCPUs (AMD EPYC).", "r²SCAN single point with independent-particle optics (28 atoms, 4×4×4 k-mesh, 1 k-point for the optics, 42 empty bands): 56 s on 4 vCPUs (Intel Xeon).", "Together these used 16 vCPU-minutes."]}}